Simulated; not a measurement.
{"material": "amorphous Y₀.₉La₀.₁O₁.₅ on 4H-SiC", "family": "amorphous insulators on GaN and silicon carbide", "design": {"channel": "4H-SiC", "host": "Y", "guest": "La", "share": 0.1, "nitrogen": 0}, "what": "one cell of amorphous Y₀.₉La₀.₁O₁.₅", "formula": "La4Y36O60", "method": "Quenched from the melt with the learned potential PET-MAD, which also gave the vibrations, and relaxed with its cell in r²SCAN (our DFT code). The gap with vibrations is from one snapshot, so its difference from the gap at rest is noisy. A gap is at Γ. It passes over one filled level for every 20 anions, and up to as many empty ones that are spread over fewer than ten atoms. The optical permittivity is from r²SCAN in VASP.", "check_against_measurements": {"summary": "Barriers for holes were compared with 18 photoemission values from three groups, mostly of simple oxides on GaN. A change of insulator within one group's values was 0.63 eV off, against 1.03 eV for predicting no change, but among the metal oxides alone it was hardly better than predicting no change. Barriers for electrons failed the same check (1.6 eV off, no better than no change), and oxynitrides, the interface's own dipole and the other properties are unchecked.", "properties": {"barrier for holes": {"bar": "missed, with an error in a change of 0.63 eV, where 0.5 was allowed and predicting no change gives 1.03", "least_change_taken_as_resolved": "0.65 eV"}}, "failed": {"barrier for electrons": "an error in a change of 1.63 eV, against a bar of 0.50 and 1.60 for predicting no change"}}, "known_limit": "Against 12 measured cases on GaN and SiC, ten of this method's conduction edges were within about 0.8 eV, as often high as low. MgO's was about 3 eV too low, and that of an oxide of Al and Ti 1.5 eV too high. So a change in the barrier for electrons between insulators was no better than predicting none.", "caveats": ["By our own rule, a cell is partly crystallised if its cations' strongest Bragg peak is over half a perfect crystal's. Glassy ones have 0.15 to 0.4 of it, and some lie between.", "The hybrid's gaps of these glasses can miss those of real films by about 2 eV either way. Silica's is 9.9 eV against a measured 8.9 (Afanas'ev and Stesmans, 2000), and MgO's barriers on GaN are 2.3 eV for holes and 0.1 for electrons, against a measured 1.2 and 2.8 (Supardan and colleagues, 2019)."], "quench_ps": 13.8, "partly_crystallised": false, "density_g_cm3": 5.033, "optical_permittivity_zz": 3.782, "gap_ev": {"r2scan": 4.009, "hse06": 4.988, "dielectric_dependent_pbe0": 5.849, "dielectric_dependent_pbe0_with_vibrations": 5.696}, "cations": {"La": {"anions_around": 5.75, "median_bond_angstrom": 2.431}, "Y": {"anions_around": 6.167, "median_bond_angstrom": 2.282}}, "largest_force_left_ev_angstrom": 0.052, "structure_from_learned_potential": {"lattice_angstrom": [[11.59, 0.0, 0.0], [0.0, 11.59, 0.0], [0.0, 0.0, 11.59]], "sites_fractional": [["La", 0.8061, 0.6731, 0.7445], ["Y", 0.9132, 0.6707, 0.3935], ["La", 0.948, 0.1838, 0.1864], ["Y", 0.2093, 0.0986, 0.784], ["Y", 0.1493, 0.6454, 0.1956], ["O", 0.6503, 0.5423, 0.827], ["O", 0.8754, 0.8746, 0.7165], ["Y", 0.8311, 0.8957, 0.5299], ["O", 0.698, 0.1607, 0.7085], ["O", 0.2216, 0.7715, 0.3196], ["O", 0.4777, 0.7286, 0.5497], ["O", 0.5262, 0.1747, 0.4956], ["O", 0.0703, 0.9694, 0.8495], ["Y", 0.8197, 0.4547, 0.9848], ["O", 0.4177, 0.986, 0.739], ["O", 0.1513, 0.1171, 0.3982], ["O", 0.3865, 0.9655, 0.4218], ["O", 0.0009, 0.4227, 0.9462], ["Y", 0.1675, 0.8947, 0.9963], ["O", 0.754, 0.7515, 0.2978], ["Y", 0.6306, 0.6478, 0.4432], ["O", 0.0091, 0.6724, 0.7167], ["La", 0.4087, 0.3908, 0.2286], ["O", 0.5581, 0.0937, 0.9239], ["Y", 0.4912, 0.6097, 0.7087], ["O", 0.2465, 0.5186, 0.3056], ["Y", 0.3256, 0.1446, 0.4721], ["Y", 0.5099, 0.376, 0.512], ["O", 0.2279, 0.746, 0.5819], ["O", 0.3327, 0.3268, 0.4222], ["O", 0.7292, 0.8306, 0.0725], ["O", 0.6104, 0.5257, 0.5915], ["O", 0.3567, 0.8215, 0.0545], ["Y", 0.4568, 0.9322, 0.9169], ["O", 0.4728, 0.7584, 0.8311], ["Y", 0.3377, 0.649, 0.4283], ["Y", 0.5132, 0.1506, 0.7428], ["Y", 0.3645, 0.8791, 0.594], ["O", 0.5482, 0.9202, 0.2068], ["O", 0.2945, 0.0405, 0.9494], ["Y", 0.5262, 0.4349, 0.9584], ["O", 0.1975, 0.2771, 0.8498], ["O", 0.5038, 0.3409, 0.7158], ["O", 0.79, 0.5258, 0.3925], ["O", 0.4813, 0.5827, 0.0652], ["Y", 0.1826, 0.3806, 0.0043], ["Y", 0.8843, 0.4158, 0.5063], ["Y", 0.6788, 0.1921, 0.0462], ["O", 0.696, 0.9825, 0.4253], ["O", 0.5495, 0.4737, 0.3542], ["Y", 0.0286, 0.354, 0.7706], ["O", 0.8719, 0.4454, 0.6993], ["O", 0.5827, 0.3489, 0.129], ["Y", 0.3509, 0.6631, 0.9466], ["O", 0.8808, 0.6329, 0.9305], ["O", 0.9703, 0.2848, 0.4001], ["O", 0.1145, 0.3477, 0.5893], ["O", 0.9936, 0.8362, 0.4641], ["O", 0.0371, 0.5363, 0.466], ["Y", 0.8701, 0.7125, 0.101], ["Y", 0.7192, 0.1496, 0.5251], ["Y", 0.7552, 0.9384, 0.2309], ["O", 0.4022, 0.1678, 0.2557], ["O", 0.8527, 0.1163, 0.0106], ["O", 0.139, 0.2612, 0.1474], ["O", 0.4727, 0.7063, 0.306], ["Y", 0.0447, 0.1568, 0.5482], ["Y", 0.0684, 0.6254, 0.9004], ["Y", 0.1427, 0.581, 0.6176], ["Y", 0.0815, 0.8489, 0.6964], ["O", 0.1586, 0.4968, 0.7821], ["O", 0.0548, 0.7581, 0.0598], ["O", 0.0159, 0.1708, 0.739], ["O", 0.7781, 0.714, 0.5473], ["O", 0.8856, 0.073, 0.5635], ["O", 0.3283, 0.1952, 0.6599], ["O", 0.7318, 0.5695, 0.1196], ["O", 0.3407, 0.5158, 0.5839], ["O", 0.204, 0.5651, 0.0338], ["Y", 0.3074, 0.3772, 0.722], ["Y", 0.3698, 0.8688, 0.2429], ["La", 0.8753, 0.0543, 0.8189], ["Y", 0.2872, 0.1446, 0.114], ["O", 0.7147, 0.3316, 0.524], ["O", 0.8286, 0.3347, 0.1352], ["O", 0.6958, 0.3309, 0.9103], ["O", 0.7011, 0.1264, 0.2278], ["O", 0.2102, 0.9778, 0.178], ["O", 0.1814, 0.9985, 0.6159], ["Y", 0.6919, 0.3822, 0.7222], ["Y", 0.5458, 0.0685, 0.3261], ["O", 0.3929, 0.5085, 0.8413], ["Y", 0.1475, 0.3796, 0.3982], ["Y", 0.712, 0.4308, 0.2458], ["Y", 0.594, 0.7136, 0.1509], ["Y", 0.1027, 0.941, 0.339], ["O", 0.9417, 0.9849, 0.2505], ["O", 0.9749, 0.6166, 0.2295], ["O", 0.1967, 0.7634, 0.855], ["O", 0.3607, 0.3244, 0.0422]]}, "structure_after_r2scan": {"lattice_angstrom": [[11.601, 0.056, -0.096], [0.056, 11.888, 0.146], [-0.096, 0.146, 11.286]], "sites_fractional": [["La", 0.7985, 0.682, 0.741], ["Y", 0.9413, 0.6845, 0.4023], ["La", 0.9678, 0.2138, 0.1933], ["Y", 0.2006, 0.0948, 0.7806], ["Y", 0.1544, 0.653, 0.1885], ["O", 0.6455, 0.5389, 0.8211], ["O", 0.8223, 0.8774, 0.7217], ["Y", 0.8287, 0.8983, 0.5259], ["O", 0.7041, 0.1909, 0.6785], ["O", 0.2061, 0.7704, 0.3354], ["O", 0.4902, 0.7096, 0.5615], ["O", 0.5328, 0.1635, 0.4939], ["O", 0.0593, 0.9636, 0.835], ["Y", 0.8126, 0.4621, 0.9875], ["O", 0.478, 0.9637, 0.7393], ["O", 0.1544, 0.0963, 0.421], ["O", 0.3931, 0.9596, 0.4209], ["O", 0.9904, 0.4133, 0.9434], ["Y", 0.1559, 0.8864, 0.9941], ["O", 0.92, 0.8348, 0.2785], ["Y", 0.6286, 0.6428, 0.439], ["O", 0.002, 0.6773, 0.7168], ["La", 0.3965, 0.3925, 0.2215], ["O", 0.5763, 0.1088, 0.9178], ["Y", 0.4934, 0.568, 0.6943], ["O", 0.2544, 0.5288, 0.3088], ["Y", 0.3276, 0.1398, 0.4719], ["Y", 0.5228, 0.3596, 0.4945], ["O", 0.2477, 0.7408, 0.5904], ["O", 0.3386, 0.3261, 0.4401], ["O", 0.713, 0.8243, 0.1368], ["O", 0.6266, 0.505, 0.5764], ["O", 0.2836, 0.7711, 0.0923], ["Y", 0.4742, 0.9535, 0.9411], ["O", 0.4945, 0.7693, 0.9577], ["Y", 0.3397, 0.6517, 0.4305], ["Y", 0.5267, 0.1416, 0.7243], ["Y", 0.3853, 0.8763, 0.5997], ["O", 0.4525, 0.9872, 0.1427], ["O", 0.2926, 0.024, 0.942], ["Y", 0.5139, 0.4174, 0.9562], ["O", 0.1936, 0.2688, 0.8431], ["O", 0.5031, 0.3489, 0.7], ["O", 0.7904, 0.5577, 0.3725], ["O", 0.4582, 0.5496, 0.0742], ["Y", 0.186, 0.3784, 0.9917], ["Y", 0.8737, 0.4319, 0.4848], ["Y", 0.6852, 0.1985, 0.0575], ["O", 0.694, 0.9703, 0.4066], ["O", 0.5363, 0.4856, 0.3473], ["Y", 0.0259, 0.346, 0.763], ["O", 0.8703, 0.4254, 0.6771], ["O", 0.578, 0.3445, 0.1332], ["Y", 0.3411, 0.6554, 0.9514], ["O", 0.8687, 0.6351, 0.9318], ["O", 0.986, 0.3102, 0.3926], ["O", 0.1325, 0.3309, 0.5934], ["O", 0.01, 0.8462, 0.5068], ["O", 0.0426, 0.5394, 0.4827], ["Y", 0.8666, 0.7132, 0.1185], ["Y", 0.7227, 0.1491, 0.4757], ["Y", 0.7942, 0.9741, 0.2235], ["O", 0.3907, 0.1779, 0.2727], ["O", 0.8466, 0.0908, 0.0662], ["O", 0.1564, 0.2641, 0.1455], ["O", 0.4787, 0.726, 0.2994], ["Y", 0.0211, 0.1652, 0.5189], ["Y", 0.0561, 0.6214, 0.903], ["Y", 0.1509, 0.5894, 0.6332], ["Y", 0.1029, 0.8444, 0.6874], ["O", 0.1517, 0.4858, 0.7877], ["O", 0.039, 0.754, 0.0479], ["O", 0.0152, 0.167, 0.7224], ["O", 0.7825, 0.7196, 0.5275], ["O", 0.8691, 0.0698, 0.5751], ["O", 0.3411, 0.1795, 0.6695], ["O", 0.7215, 0.5729, 0.1207], ["O", 0.3273, 0.5154, 0.5781], ["O", 0.1951, 0.5549, 0.0324], ["Y", 0.302, 0.36, 0.7054], ["Y", 0.3443, 0.8651, 0.2417], ["La", 0.8687, 0.0523, 0.79], ["Y", 0.2986, 0.1326, 0.1133], ["O", 0.72, 0.3288, 0.4348], ["O", 0.8216, 0.3374, 0.1387], ["O", 0.6985, 0.3329, 0.9133], ["O", 0.6817, 0.1337, 0.2446], ["O", 0.1859, 0.9811, 0.1756], ["O", 0.2274, 0.9733, 0.6386], ["Y", 0.6967, 0.3735, 0.7245], ["Y", 0.5287, 0.0537, 0.31], ["O", 0.3844, 0.506, 0.8365], ["Y", 0.1602, 0.3998, 0.4151], ["Y", 0.7003, 0.4278, 0.2519], ["Y", 0.5716, 0.6965, 0.1213], ["Y", 0.0809, 0.9377, 0.3429], ["O", 0.9329, 0.066, 0.3326], ["O", 0.9811, 0.6092, 0.2339], ["O", 0.1959, 0.7521, 0.851], ["O", 0.3643, 0.312, 0.0298]]}, "run_times": ["r²SCAN and HSE06 on the channel's crystal in our DFT code (8 atoms): 8 s on 16 vCPUs (Intel Xeon).", "melt, quench and vibrations of the glass with PET-MAD, 6 runs (100 atoms): 885 to 1,551 s each on 4 vCPUs (AMD EPYC, Intel Xeon).", "r²SCAN relaxation of the glass in our DFT code, 6 runs (100 atoms): 104 to 495 s each on 16 vCPUs (AMD EPYC, Intel Xeon).", "levels of the glass in our DFT code, once with HSE06 and twice with dielectric-dependent PBE0, 6 runs (100 atoms): 211 to 516 s each on 16 vCPUs (AMD EPYC, Intel Xeon).", "melt and quench of the insulator on the channel with PET-MAD, 10 runs (270 atoms): 835 to 1,070 s each on 16 vCPUs (AMD EPYC, Intel Xeon).", "r²SCAN relaxation of the stack in our DFT code, 10 runs (366 atoms): 202 to 827 s each on 16 vCPUs (Intel Xeon)."]}